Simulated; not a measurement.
{"formula": "MgZnSe2", "space_group": "Pna2_1", "property": "point defect", "of": {"defect": "Zn vacancy"}, "method": {"name": "r²SCAN+rVV10 supercell at one k-point, searched from several starting structures in PBEsol, corrected for its size, and set against HSE06's band edges", "program": "VASP 6.6.1, with our DFT code for the band edges and the permittivity, and pydefect 0.10.1 for the correction", "known_error": "This sort of defect wasn't checked systematically, but donors' levels deeper than 0.1 eV were 0.4 eV from measured ones on average, and anion vacancies' 0.6 eV, and localised holes were up to 0.8 eV too deep; formation energies were 0.5 eV off for Schottky and Frenkel pairs, nearly all in halides, and a like calculation of neutral oxygen vacancies was 0.8 eV off."}, "notes": ["Charges from +4 to −2 were calculated, in a supercell of 48 atoms whose images lie 9.7 Å apart. There, at one mean-value k-point, away from Γ, VASP relaxed 51 defect structures with PBEsol, and then, with r²SCAN+rVV10, the best at each charge that the defect held. A relaxation stops, often at its first step in the second functional, once it is predicted to gain under 4 meV more in the first or 8 meV in the second, and that gain is counted. One that runs out of steps may have up to 50 meV left. The size correction (after Kumagai and Oba) uses a static permittivity of 7.7 to 8.1 by axis.", "The remaining notes are on the crystal's structure and ground state.", "The gap in r²SCAN+rVV10 is typically 20 to 30% too narrow, by our tests."], "caution": "Some of these results are doubtful; see the notes after them.", "structure": {"cell": {"a": 7.081, "b": 8.201, "c": 6.677}, "sites": [["Mg", "4a", 0.0867, 0.1235, 0], ["Zn", "4a", 0.0802, 0.6258, 0.0021], ["Se", "4a", 0.0743, 0.6182, 0.3691], ["Se", "4a", 0.0912, 0.1324, 0.3847]], "relaxed_in": "r²SCAN+rVV10", "starting_structure": "a calculated one from the Alexandria database"}, "values": {"host_band_gap_eV": 3.12, "stable_charges": [2, -1, -2], "further_charges_may_be_stable": true, "transition_levels": [{"charges": "+2/-1", "above_valence_band_eV": null, "below_conduction_band_eV": null}, {"charges": "-1/-2", "above_valence_band_eV": 1.54, "below_conduction_band_eV": 1.58, "kind": "hole localised at the defect"}], "formation_energy_with_fermi_level_at_valence_band_top_eV": {"+2": 1.39, "0": 2.54, "-1": 3.03, "-2": 4.58}, "formation_energy_with_fermi_level_in_mid_gap_eV": 1.45, "growth_for_these_energies": {"favours_the_defect": "most", "chemical_potentials_from_elements_at_0_K_eV": {"Zn": -1.59}, "in_equilibrium_with": ["the phases into which the crystal would decompose, in its place", "solid MgSe from the Materials Project", "solid ZnSe from the Materials Project", "solid MgSe₂ from the Materials Project"]}, "opposite_growth": {"chemical_potentials_from_elements_at_0_K_eV": {"Zn": 0.0}, "in_equilibrium_with": ["the phases into which the crystal would decompose, in its place", "elemental Zn"], "adds_to_formation_energy_eV": 1.59}, "unpaired_electrons": {"+2": 0, "-1": 1, "-2": 0}, "capture_of_a_carrier": {"charge_before": -1, "captures": "electron", "zero_phonon_line_eV": 1.58, "relaxation_energy_eV": 0.47, "mean_phonon_energy_meV": 27, "huang_rhys_factor": 17.6, "classical_barrier_to_nonradiative_capture_eV": 0.67, "emission_peak_if_radiative_eV": 1.12, "emission_width_at_300_K_eV": 0.38}}, "ground_state": {"method": "r²SCAN+rVV10", "program": "our DFT code", "energy_above_hull_meV_per_atom": 24, "magnetic_order": "none"}, "notes_on_the_results": {"notes": ["Aligned by the mean electrostatic potential, HSE06's valence-band top lies 0.33 eV below r²SCAN+rVV10's, and its conduction-band bottom 0.15 eV above r²SCAN+rVV10's, whose gap is 2.64 eV with the supercell's settings. Unless it is said below, a deep level stays put while those edges move, so its depth changes by that edge's shift.", "The level (+2/−1) isn't settled, since if the localised hole comes out too deep, it comes out too near the valence band. The crossing (+2/−2) doesn't depend on that, and lies 0.80 eV above the valence-band top. At the level (−1/−2) the hole is localised on a single Se (one with 2 Mg and 1 Zn neighbours). Its energy is taken from the orbital that it empties, in the distorted cell with that orbital filled, since r²SCAN would spread it out, and moves with the valence-band top from r²SCAN to HSE06.", "At a charge of −2, its 4 nearest Se (at first 2.45 Å away) move about 0.05 Å inwards. At a charge of +2, one Se atom nearby moves 3.1 Å, into the empty site, and then has 3 Se at 2.52 to 2.59 Å. At a charge of −1 the defect has the localised hole. 69% of its orbital is on one Se. The Se's bond to Zn, of 2.37 Å, lengthens by 0.10 Å, and its 2 bonds to Mg, of 2.50 Å, lengthen by 0.11 Å. The Se moves 0.27 Å relative to those neighbours.", "At a charge of 0 it or the atoms near it can rearrange, but the best such structure that was found misses being stable by 0.06 eV where it comes nearest: one Se atom nearby moves 1.1 Å towards the site, and then has 1 Se at 2.42 Å and 2 Mg at 2.65 Å.", "These energies put the crystal 24 meV per atom above its competing phases of other formulas, which is within the functional's error, so it is taken as level with them, which narrows the chemical potentials' range or fixes them.", "At a charge of −1 the defect can capture an electron from the conduction-band bottom, which frees 1.58 eV. The atoms then move, by 4.0 amu^½ Å in mass-weighted distance, and give 0.47 eV to phonons, so the emission peaks at 1.12 eV. Of that relaxation, 0.12 eV is the correction for the cell's size, mostly for the ions' polarisation beyond it. The motion and its forces are only those within the cell. By the forces that set off that motion, the phonons' mean energy is 27 meV, and so the Huang–Rhys factor is 18. That makes the band 0.26 eV wide at half its height in the cold, and 0.38 eV at 300 K. The two states' parabolas cross 0.67 eV up, which is the classical barrier to capture without light. Any error in HSE06's gap passes into these energies. Stiff modes rule the phonons' mean energy, so the Huang–Rhys factor is a lower bound. In our tests in GaN, this method's emission peaks were 0.15 to 0.9 eV too low.", "At a charge of +4, +1 and 0 at least one starting structure didn't settle, or rearranged the whole cell, and is left out. At a charge of 0 or above, the vacancy's holes can bond the anions around it in many ways. So further starting structures brought those anions together, or moved one towards the empty site. The most promising new structures, if any, were also relaxed in r²SCAN+rVV10, and count where it finds them clearly lower. A still lower one isn't ruled out.", "These numbers aren't settled, and are only for information. Counted from the valence-band top, the runs put the level (+2/−1) at 0.55 eV.", "With the Fermi level less than 0.84 eV below the conduction-band bottom its energy is below zero, so it would form until it had pushed the Fermi level back.", "At a charge of +2 it has in effect become Se on Zn's site beside a vacancy of Se. No barrier to that change was calculated, so a plain vacancy may persist, with other levels. Only the nearest neighbours are listed, so longer bonds may be left out. HSE06 often makes so wide a gap too narrow, by a few tenths of an eV or, in the widest, by over 2 eV, so levels may lie further from one edge or both than is given, and one just inside the true gap may be missed. The edges' error also passes into the formation energies of charged states, and of those with a shallow or localised carrier."]}, "run_times": {"this_property": ["Our DFT code, r²SCAN single point, 2 runs (16 atoms): 19 s (36 k-points) and 34 s (96 k-points) on 4 vCPUs (AMD EPYC).", "Our DFT code, r²SCAN single point with band energies (16 atoms, 36 k-points, bands at 72 k-points): 19 s on 16 vCPUs (AMD EPYC).", "Our DFT code, r²SCAN single point with band energies (16 atoms, 36 k-points, bands at 5 k-points): 22 s on 4 vCPUs (AMD EPYC).", "Our DFT code, HSE06 single point (16 atoms, 36 k-points): 2.2 min on 16 vCPUs (AMD EPYC).", "Our DFT code, r²SCAN single point with band energies (16 atoms, 54 k-points, bands at 4 k-points): 27 s on 4 vCPUs (AMD EPYC).", "Our DFT code, r²SCAN DFPT Γ-point phonons, permittivity and Born charges with their ground state (16 atoms, 48 k-points, further k-points of its own for the field's response): 2.1 min on 16 vCPUs (AMD EPYC).", "pydefect, finite-size charge corrections, 54 runs: 2 to 4 s each on 4 vCPUs, summing to 2.4 min.", "Its runs, timed or not, include those on the perfect crystal, and any on an element, but not those behind its hull of competing phases."]}}